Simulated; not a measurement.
{"formula": "PbGd2O2", "space_group": "I4/mmm", "property": "magnetic ground state among collinear orders", "method": {"name": "r²SCAN", "program": "dft", "known_error": "On compounds whose moments are Gd's in our tests, it told rightly whether a magnet has a net moment or is an antiferromagnet in 74 of 88, and gave a net moment to 14 of the 68 antiferromagnets. Its competing phases and elements may have used any of our builds. Put on one zero, their energies agreed within 0.13 meV per atom in nine of ten, but about one magnetic run in fifty ended in another state."}, "notes": ["The moments are spins alone, and a site's is that within a sphere whose radius is about 0.4 of its atom's shortest bond.", "The values with spin–orbit coupling rest on a further run, with no atom moved and the spins started along c. All the others leave it out.", "Without a U, r²SCAN can turn an insulating oxide or halide with moments into a metal.", "r²SCAN can choose the wrong magnetic order in a metal."], "caution": "Some of these results are doubtful; see the notes after them.", "values": {"magnetic_order": "antiferromagnetic", "kind_of_order_is_decided_in_this_method": true, "net_moment_μB_per_formula_unit": 0.0, "site_moments_μB": {"Gd": [6.85, -6.85]}, "with_spin_orbit": {"sizes_of_spin_moments_μB": {"Gd": 6.81}}, "without_it_on_the_same_k_points": {"sizes_of_spin_moments_μB": {"Gd": 6.85}}, "list_of_orders": [{"order": "the ground state's order (spins opposed in all of the Gd–Gd pairs at 3.58 Å, none at 3.86 Å and all at 4.84 Å)", "energy_meV_per_magnetic_atom": -7.1}, {"order": "spins opposed in half of the Gd–Gd pairs at 3.58 Å, all at 3.86 Å and all at 4.84 Å", "energy_meV_per_magnetic_atom": -6.1}, {"order": "spins opposed in half of the Gd–Gd pairs at 3.58 Å, half at 3.86 Å and none at 4.84 Å", "energy_meV_per_magnetic_atom": -5.4}, {"order": "spins opposed in all of the Gd–Gd pairs at 3.58 Å, none at 3.86 Å and none at 4.84 Å", "energy_meV_per_magnetic_atom": -4.9}, {"order": "parallel spins", "energy_meV_per_magnetic_atom": 0}]}, "structure": {"cell": {"a": 3.858, "c": 14.313}, "sites": [["Pb", "2a", 0, 0, 0], ["Gd", "4e", 0, 0, 0.3308], ["O", "4d", 0, 0.5, 0.25]], "relaxed_in": "r²SCAN", "starting_structure": "a calculated one, made by putting other elements into a structure from the Materials Project or the Crystallography Open Database and relaxing it with the learned potential PET-OMat"}, "ground_state": {"method": "r²SCAN", "program": "dft", "energy_above_hull_meV_per_atom": 0}, "notes_on_the_results": {"notes": ["By their coarse meshes of k-points, the list's energies can be several meV off.", "Spins are opposed in all of the Gd–Gd pairs at 3.58 Å and in none at 3.86 Å. The spins form alternating (001) layers, 2.3 to 4.8 Å apart.", "This is the lowest state found from eight collinear starts. The list's distances and energies, per Gd, are from rougher runs with fewer k-points, on the structure relaxed from parallel spins. With the full k-points, and relaxed only where that promised a gain, this state lies 9.1 meV per Gd below parallel spins. Relaxing this order promised next to no gain, so its structure is the one to which the parallel start relaxed. The list leaves out further states, from −3.5 up."]}}